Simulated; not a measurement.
{"formula": "Ta5FeRu6", "space_group": "Immm", "property": "altermagnetism and spin splitting", "method": {"name": "r²SCAN", "program": "dft", "known_error": "Its classing of a given order agreed with a second analysis for all 137 antiferromagnets in our tests, so it is as sure as the calculated order and structure."}, "notes": ["In the calculated order, spins are parallel out to 4.29 Å, and opposed in all of the Fe–Fe pairs at 6.74 Å and in half at 7.53 Å. The real crystal's pattern can be another.", "The values leave out spin–orbit coupling.", "The remaining notes are on the crystal's structure and ground state.", "r²SCAN puts the magnetic metals Cr, Fe and Co too low in energy beside many of their compounds, so one that has been made can seem unstable, most of all where that element is among its competing phases.", "r²SCAN can give a metal moments that are too large, or that the real one lacks, and can choose the wrong order."], "structure": {"cell": {"a": 4.286, "b": 6.744, "c": 12.76}, "sites": [["Ta", "2a", 0, 0, 0], ["Ta", "4i", 0, 0, 0.3553], ["Ta", "4j", 0.5, 0, 0.1783], ["Fe", "2d", 0.5, 0, 0.5], ["Ru", "4h", 0, 0.2754, 0.5], ["Ru", "8l", 0, 0.2347, 0.1674]], "relaxed_in": "r²SCAN", "starting_structure": "a calculated one from the Alexandria database"}, "values": {"is_altermagnet": false, "largest_spin_moment_within_a_sphere_μB": 2.97}, "ground_state": {"method": "r²SCAN", "program": "dft", "energy_above_hull_meV_per_atom": 37, "magnetic_order": "antiferromagnetic"}, "notes_on_the_results": {"notes": ["It isn't an altermagnet, since a translation takes one spin's atoms to the other's, which makes the two spins' bands the same at every k-point. None of the orders that were searched is one."]}}